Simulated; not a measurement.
{"step": "CH3C(CH2)N* → CH3C(CH)N* + H*", "face": "Mo(111)", "about": "Part of a network of reactions for the thermal atomic layer deposition of Mo on itself. The slab was cut from the crystal at rev-vdW-DF2's lattice (a = 3.149 Å), and is 9.7 Å thick, with its lowest 50% of atoms held. In rev-vdW-DF2 its surface energy is 8% above that of the lowest face that was tried, (110). In rev-vdW-DF2's tests of this slab with Cl, CO and an adatom, a finer k-mesh than the energies' moved an energy of adsorption by up to 0.03 eV (1.5%), a wider cell (where the site was the same) by 0.010 eV (0.6%), and more held layers by 0.06 eV (3.7%), where the percentages are of those energies' mean size.", "method": "Plane-wave PAW DFT in our DFT code. rev-vdW-DF2 made the structures and vibrations, from starts that learned potentials proposed, and r²SCAN+rVV10, optB88-vdW and RPBE are single points on those structures. optB88-vdW is close kin to rev-vdW-DF2, so their agreement shows little, and RPBE has no dispersion, so it binds large fragments too weakly. A star marks what is adsorbed. Each fragment is alone in its cell on a clean face, where a film that grows is crowded and rough. Energies are electronic, with no zero-point energy unless they say so. The slab is Mo84, with its lowest 42 atoms held, in a cell of 1.20 nm² by 27.5 Å, with a dipole correction. Its k-mesh is 2×2 shifted for structures and 3×3 shifted for energies, which are extrapolated from a Gaussian smearing of 0.2 eV. Each energy had a search for lower electronic states. rev-vdW-DF2's also tested for a magnet, and the other methods have spin only where it found one. Wavenumbers are with the slab held still, so by the reduced mass the stretch of a bond to one of its atoms is too low, by up to about half where that atom is much the lighter. Reactants and products are each at their lowest found, and apart, from runs that aren't among those timed here. Atoms count as bonded within 1.22 times the sum of their covalent radii plus 0.1 Å, and hollows of different stacking aren't told apart.", "search": "The learned potential PET-MAD began 18 scans and 40 guesses with the bonds half made, and refined the lowest, which it also tried at 24 other places. Another learned potential climbed from 32 copies of the lowest tops. DFT tried 3 of the lowest paths, and a lower one may exist. Moves between sites and conformers are taken to be faster than the step. One calculator jumped between all these structures, which is the likely cause of any warning on its trajectory's energy.", "known_errors": ["Against 15 barriers of small molecules on Ru, Rh, Ir and NiAl, derived from measurements (three are those of functionals that match molecular beams, one of them RPBE), the mean absolute error was 0.41 eV (46% of the mean size) in rev-vdW-DF2, 0.50 (55%) in r²SCAN+rVV10, 0.35 (39%) in optB88-vdW and 0.16 (18%) in RPBE. On average rev-vdW-DF2 put the 7 from the gas 0.56 eV (77%) too low, the 5 splittings on the surface 0.29 eV (31%) too low and the 3 recombinations 0.28 eV (22%) too high. In rev-vdW-DF2, 29 differences between them of over 0.2 eV (0.87 on average) were 58% off, and 86% had the right sign. So rev-vdW-DF2 missed our pass mark (0.2 eV and 25%, with differences under 50% off and 85% right in sign). RPBE met it. Trends between faces are barely tested. No measured case had a halogen, a precursor or a large ligand, or was on Mo or a silicide.", "A random 162 steps were searched again on PET-MAD alone, about three times as hard and from another seed. In rev-vdW-DF2 its top was over 0.1 eV lower (about 14% of a typical barrier) in 24, and that much higher in 11. Only 10 of the lower ones were converged saddles that lead to the products, and those were at most 0.5 eV lower.", "As a test of the program alone, VASP made r²SCAN+rVV10 single points on the same structures for 1099 steps of smaller fragments without spin. Its barriers differed from our DFT code's by a mean 0.004 eV (0.6% of their mean size), and by at most 0.03."], "outcome": "The top is a saddle that was converged on DFT's forces, with a negative curvature along its mode. DFT relaxations from its two sides gave the structures before and after it. Those could stop at 0.05 eV/Å, so either may be a shelf and no true minimum.", "top_above_the_reactants_eV": {"rev-vdW-DF2": 0.26, "r²SCAN+rVV10": 0.28, "optB88-vdW": 0.3, "RPBE": 0.31, "range": "0.05 eV, 17% of their mean size (0.04 eV without RPBE)"}, "reaction_energy_eV": {"rev-vdW-DF2": -0.63, "r²SCAN+rVV10": -0.7, "optB88-vdW": -0.63, "RPBE": -0.61, "range": "0.09 eV, 14% of their mean size (0.07 eV without RPBE)", "signs": "agree"}, "rates": {"about": "By transition-state theory, at kT/h over the highest in free energy of the top and the two sides, with no tunnelling, diffusion or count of equivalent paths. Where two fragments meet, a constant is per site, and is to be multiplied by both coverages. The adsorbate's atoms vibrate harmonically on a rigid slab, with imaginary modes and those under 50 cm⁻¹ raised to that, which understates the entropy of what is loosely bound.", "°C": [200, 300, 400], "forward": {"rev-vdW-DF2_zero_point_change_to_the_top_eV": -0.12, "rev-vdW-DF2_prefactor_over_the_top_at_300_°C_per_s": "8.4e+12", "log10_rate_constant_per_s": {"rev-vdW-DF2": [11.3, 11.6, 11.9], "r²SCAN+rVV10": [11.1, 11.5, 11.8], "optB88-vdW": [10.9, 11.3, 11.6], "RPBE": [10.8, 11.2, 11.5], "range": [0.5, 0.4, 0.4], "range_without_RPBE": [0.4, 0.3, 0.3]}}, "backward": {"rev-vdW-DF2_zero_point_change_to_the_top_eV": -0.02, "rev-vdW-DF2_prefactor_over_the_top_at_300_°C_per_s": "4.9e+12", "log10_rate_constant_per_s": {"rev-vdW-DF2": [3.3, 5.0, 6.1], "r²SCAN+rVV10": [2.4, 4.2, 5.5], "optB88-vdW": [3.0, 4.7, 5.9], "RPBE": [3.0, 4.7, 5.9], "range": [0.9, 0.8, 0.6], "range_without_RPBE": [0.9, 0.8, 0.6]}}}, "in_rev-vdW-DF2": {"apart": {"CH3C(CH2)N*": "C to 2 Mo; H to 1 Mo; C to 1 Mo; N to 4 Mo", "CH3C(CH)N*": "C to 3 Mo; C to 1 Mo; N to 4 Mo", "H*": "H to 2 Mo"}, "along_the_path": {"before": {"eV_against_the_top_on_the_structures_mesh": -0.27, "parting_C1–H2_Å": 1.17, "bonded": "C to 2 Mo; H to 1 Mo; C to 1 Mo; N to 4 Mo"}, "top": {"eV_against_the_top_on_the_structures_mesh": 0.0, "parting_C1–H2_Å": 1.5, "bonded": "C to 2 Mo; H to 1 Mo; C to 1 Mo; N to 4 Mo"}, "after": {"eV_against_the_top_on_the_structures_mesh": -1.0, "parting_C1–H2_Å": 2.98, "bonded": "C to 3 Mo; H to 2 Mo; C to 1 Mo; N to 4 Mo"}}, "at_the_top": {"bonds_to_the_slab_Å": {"C1–Mo(s)": [2.16, 2.65], "H2–Mo(s)": [1.85], "C4–Mo(s)": [2.29], "N9–Mo(s)": [2.08, 2.14, 2.21, 2.27]}, "own_bonds_Å": {"C1–H3": 1.11, "C1–C4": 1.44, "C4–C5": 1.51, "C5–H6": 1.11, "C5–H7": 1.1, "C5–H8": 1.1, "C4–N9": 1.41}, "bader_charge_e": -1.57, "bader_charges_e": {"C1": -0.41, "H2": -0.15, "H3": 0.02, "C4": 0.21, "C5": 0.02, "H6": 0.01, "H7": 0.01, "H8": 0.01, "N9": -1.29}, "work_function_eV": {"clean": 4.27, "with_it": 3.97}, "d_band_centre_of_the_bonded_atoms_when_clean_eV": -0.16, "largest_move_of_a_slab_atom_Å": 0.18, "wavenumbers_cm-1": "988i 112 157 177 195 281 335 375 487 539 590 673 861 901 967 995 1067 1228 1270 1348 1421 1430 1528 2899 2923 2972 3014", "structure_Å": "C1 0.00 0.00 1.47; H2 0.53 1.38 1.22; H3 0.40 -0.41 2.41; C4 -1.39 0.37 1.55; C5 -2.09 0.58 2.87; H6 -1.73 1.50 3.36; H7 -3.18 0.68 2.74; H8 -1.90 -0.26 3.55; N9 -1.85 1.07 0.42; Mo(s) 0.01 -1.58 -0.66; Mo(s) 1.59 0.40 0.06; Mo(s) -2.43 -1.03 0.07; Mo(s) -0.88 0.90 -1.47; Mo(s) -3.58 1.41 -0.69; Mo(s) -1.70 3.29 -0.01"}}, "run_times": ["a search for a fragment's poses with the learned potential PET-MAD (93 atoms): 522 s on 16 vCPUs (AMD EPYC).", "a search for a step's saddles with the learned potential PET-MAD (93 atoms): 804 s on 16 vCPUs (AMD EPYC).", "rev-vdW-DF2 search for a saddle and its ends in our DFT code, with the learned potential PET-MAD choosing the steps, 2 runs (93 atoms): 819 to 2,212 s each on 16 vCPUs (AMD EPYC, Intel Xeon).", "rev-vdW-DF2 relaxation of a slab in our DFT code (84 atoms): 71 s on 16 vCPUs (Intel Xeon).", "rev-vdW-DF2 single point on a slab in our DFT code, with a search for lower electronic states, 3 runs (84 to 93 atoms): 73 to 692 s each on 16 vCPUs (AMD EPYC, Intel Xeon).", "r²SCAN+rVV10 single point on a slab in our DFT code, with a search for lower electronic states, 2 runs (84 to 93 atoms): 220 to 278 s each on 16 vCPUs (AMD EPYC).", "optB88-vdW single point on a slab in our DFT code, with a search for lower electronic states, 2 runs (84 to 93 atoms): 70 to 98 s each on 16 vCPUs (AMD EPYC).", "RPBE single point on a slab in our DFT code, with a search for lower electronic states, 2 runs (84 to 93 atoms): 80 s each on 16 vCPUs (AMD EPYC).", "searches for saddles and their ends with a learned potential, and not DFT (93 atoms): 21 s on one shared H100.", "rev-vdW-DF2 force constants of an adsorbate by finite differences in our DFT code, 2 runs (93 atoms): 863 to 888 s each on 16 vCPUs (AMD EPYC)."]}